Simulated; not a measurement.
{"formula": "CaCu2Al3", "space_group": "Cmcm", "property": "plasma frequency and Fermi velocity", "method": {"name": "r²SCAN", "program": "The DFT code and BoltzTraP2 26.3.1", "known_error": "In our tests on 28 metals, its plasma frequencies missed the measured ones by 13% in the median and were mostly too high, most of all in the magnets Fe and FeSn, at 1.7 and 2.6 times the measured."}, "notes": ["BoltzTraP2 interpolated the bands from 425 irreducible k-points. The sums over the Fermi surface are at 300 K, without spin–orbit coupling. The plasma frequency is Drude's, unscreened. All electrons are taken to have one mean free path λ, which isn't calculated. Correlations that make electrons heavier are left out."], "values": {"plasma_frequency_eV": 3.11, "rms_fermi_velocity_1e5_m_per_s": 6.27, "resistivity_times_mean_free_path_1e-16_ohm_m2": 34.2, "lowest_plasma_frequency_eV": 2.22, "highest_plasma_frequency_eV": 3.62, "resistivity_times_mean_free_path_along_best_axis_1e-16_ohm_m2": 26.9, "resistivity_times_mean_free_path_along_worst_axis_1e-16_ohm_m2": 52.2}, "structure": {"cell": {"a": 10.141, "b": 8.141, "c": 5.081}, "sites": [["Ca", "4c", 0, 0.1635, 0.25], ["Cu", "8e", 0.291, 0, 0], ["Al", "4c", 0, 0.5621, 0.25], ["Al", "8g", 0.1928, 0.7733, 0.25]], "relaxed_in": "r²SCAN", "starting_structure": "a calculated one from the Alexandria database"}, "ground_state": {"method": "r²SCAN", "program": "dft", "energy_above_hull_meV_per_atom": 22, "magnetic_order": "none"}, "notes_on_the_results": {"notes": ["The plasma frequency is 3.62 eV along b, 3.31 along c and 2.22 along a, with a root mean square of 3.11. On their own k-mesh, these sums have 0.16 states per eV and atom at the Fermi level.", "The resistivity times λ is 26.9 × 10⁻¹⁶ Ω m² along b, 31.9 along c and 52.2 along a, with a harmonic mean of 34.2.", "The remaining notes are on the crystal's structure and ground state.", "The crystal lies 22 meV per atom above another structure of this formula, one from Alexandria in space group P6/mmm."]}, "run_times": {"this_property": ["r²SCAN single point with band energies, 5 runs (12 atoms, 200 k-points): from 8 s (bands at 173 k-points) to 13 s (bands at 320 k-points) on 16 vCPUs, summing to 52 s.", "BoltzTraP2, band interpolation and Boltzmann transport, 3 runs (12 atoms): from 5 s (7 bands, 173 irreducible k-points) to 9 s (7 bands, 425 irreducible k-points) on 4 vCPUs (AMD EPYC), summing to 21 s.", "Together these used 15 vCPU-minutes."]}}